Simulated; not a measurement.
{"what": "The passage of one Nb atom through monolayer 1T-TiS₂ with one S vacancy in the upper face.", "series": ["Metals through monolayer 1T-TiS₂ with one S vacancy in the upper face (the metal changes)", "Nb through openings in monolayer 1T-TiS₂ (the opening changes)", "Nb through sheets with one chalcogen vacancy in the upper face (the sheet changes)"], "method": "Plane-wave PAW DFT in our DFT code, with a smooth cutoff about 360 eV, Gaussian smearing of 0.05 eV, a dipole correction and a search for lower electronic states at each minimum and top. Structures, and every value that names no other method, are from r²SCAN+rVV10 on a shifted 2×2 k-mesh, at its own lattice constant. The values of HSE06+rVV10, rev-vdW-DF2, RPBE are single points at those structures, and not their own minima or saddles. HSE06's rVV10 has our DFT code's own fitted damping. RPBE has no dispersion. Each value under energies includes the change that r²SCAN+rVV10 gave on a shifted 4×4 k-mesh. The periodic cell is neutral, with one guest, and the sheet free-standing, with no substrate, metal film or field. Energies are static, with no zero-point or thermal terms, and with collinear spin and no spin–orbit coupling.", "search": "The learned potential PET-MAD-S 1.6 proposed the structures: it dropped the atom on up to ten spots of each face (or of one, where they're alike) and put it at 16 random places in the sheet, all within 2.6 Å of the defect's middle, and relaxed 10 ways through, of which 2 had their minima relaxed in DFT. The minima and tops given here were then relaxed in r²SCAN+rVV10, with every atom free and the cell fixed, the tops by a climbing elastic band. The atom was also dropped into the widest channel in r²SCAN+rVV10 itself. The path is the lowest over all those hops, which may be joined through copies by symmetry. Hops that looked far lower than the highest weren't climbed. No path was tried on which the atom stays behind in place of one of the sheet's, so a lower route may exist.", "lab_check": "The barriers are unchecked, as we found no measured one for a metal's passage through a known opening. Against related measurements, mostly on supported sheets or bulk crystals, r²SCAN+rVV10 missed two of our marks. Taking a top under the free atom's energy plus 0.3 eV as passable, it gave 4 of 5 reported outcomes (3 of them inferred with DFT's help), but not the only one that was blocked, Au at bilayer silica. For K on graphene it gave a binding 46% (0.46 eV) stronger, and a height just over 7% lower, than those on graphite, against marks of 25% and 7%. It met our marks on 6 bond lengths in graphene's holes (1.2% off on average; 4 are EXAFS fits of N-doped carbon powders) and on adatoms' sites and magnetism (5 of 6 right, but not Co's site).", "known_errors": "The search can miss a lower path or minimum. A second one, with other random starts and twice the effort, moved 5 of 58 random cases' barriers by over 0.1 eV: one down by 0.4 eV (53%), and four up by 8 to 14%. Another learned potential led DFT to a barrier over 0.1 eV lower in 2 of 27 (by 4 to 5%), and to such a deeper minimum in 1 of 28 (by 7% of its binding). Cells about twice as large moved 10 barriers by 0.05 eV on average (1.5% of their mean, but 45% of the smallest), and their binding energies by up to 7%, though the cases that depend most on the k-mesh weren't among them. In 4 cases VASP, on the same structures, differed by up to 0.02 eV in the barrier (at most 8%) and up to 0.13 eV in the binding energy (29% of that one).", "definitions": "A minimum counts if the guest has pulled none of the sheet's atoms from its place and lies within 3.4 Å of the defect's axis, or else only where no other was found. A landing is the lowest such one that an atom dropped from that side relaxed into, which can lie within the sheet, or at which the proposed paths stopped at over 1.9 Å from the middle on that side, if the way from there has the same top. A barrier is the path's top over that landing, so it leaves out the energy to get away again afterwards. The binding energy is the free atom's and the empty sheet's, less that of the deepest minimum that counts, which needn't lie on the path. A height is over the sheet's middle plane, as that lies about the atom. The solid metal is bcc Nb.", "empty_sheet": {"cell": "Ti16S31", "unstrained_lattice_constant_A": 3.411, "faces_are_alike": false, "widest_straight_channel_radius_to_the_nuclei_A": 1.9, "cell_moment_muB": {"r²SCAN+rVV10": 1.98, "HSE06+rVV10": 2.0, "rev-vdW-DF2": 1.12, "RPBE": 1.4}, "work_function_of_the_upper_face_eV": 5.68, "about": "This is the lowest form that was found from starts near the plain cut. One whose atoms have hopped to other sites could be lower.", "largest_move_as_the_opening_relaxed_A": 0.4}, "free_atom_moment_muB": {"r²SCAN+rVV10": 5.0, "HSE06+rVV10": 5.0, "rev-vdW-DF2": 5.0, "RPBE": 5.0}, "outcome": "A trap lies on the path, out of which the atom has to climb about 1.7 eV in r²SCAN+rVV10, more than the barrier from above. In r²SCAN+rVV10 the cell's moment is 1 μB at the upper landing and 3 at the top, so the barrier assumes that the spin changes freely on the way.", "energies": {"barrier_from_above_eV": {"r²SCAN+rVV10": 0.63, "HSE06+rVV10": 0.41, "rev-vdW-DF2": 0.55, "RPBE": 0.56}, "barrier_from_below_eV": {"r²SCAN+rVV10": 1.25, "HSE06+rVV10": 0.95, "rev-vdW-DF2": 1.26, "RPBE": 1.26}, "binding_energy_eV": {"r²SCAN+rVV10": 5.5, "HSE06+rVV10": 5.38, "rev-vdW-DF2": 6.21, "RPBE": 5.29}, "top_over_the_free_atom_eV": {"r²SCAN+rVV10": -3.94, "HSE06+rVV10": -3.99, "rev-vdW-DF2": -4.69, "RPBE": -3.76}, "top_over_the_deepest_minimum_eV": {"r²SCAN+rVV10": 1.56, "HSE06+rVV10": 1.39, "rev-vdW-DF2": 1.52, "RPBE": 1.53}, "deepest_minimum_over_the_solid_metal_eV": {"r²SCAN+rVV10": 1.26}, "top_over_the_solid_metal_eV": {"r²SCAN+rVV10": 2.82}, "deepest_minimum_over_an_adatom_on_the_perfect_sheet_eV": {"r²SCAN+rVV10": 0.1, "HSE06+rVV10": 0.03, "rev-vdW-DF2": 0.13, "RPBE": 0.13}, "top_over_an_adatom_on_the_perfect_sheet_eV": {"r²SCAN+rVV10": 1.67, "HSE06+rVV10": 1.42, "rev-vdW-DF2": 1.65, "RPBE": 1.66}}, "agreement": {"barrier_from_above": "The 4 functionals span 0.22 eV (35% of r²SCAN+rVV10's value), and agree on the sign.", "binding_energy": "The 4 functionals span 0.92 eV (17% of r²SCAN+rVV10's value), and agree on the sign.", "top_over_the_free_atom": "The 4 functionals span 0.93 eV (24% of r²SCAN+rVV10's value), and agree on the sign."}, "landing_from_above": {"height_A": 2.05, "nearest_neighbours_A": {"S": [2.36, 2.36], "Ti": [2.78, 2.79, 3.25]}, "guest_hirshfeld_moment_muB": 1.16, "guest_bader_charge_e": 0.81, "largest_move_of_a_sheet_atom_A": 0.32, "cell_moment_muB": {"r²SCAN+rVV10": 1.0, "HSE06+rVV10": 1.0, "rev-vdW-DF2": 0.98, "RPBE": 1.0}, "work_function_of_the_upper_face_eV": 5.13}, "landing_from_below": {"height_A": -2.05, "nearest_neighbours_A": {"S": [2.3, 2.3, 2.3], "Ti": [2.84, 2.85, 2.85]}, "guest_hirshfeld_moment_muB": 0.02, "guest_bader_charge_e": 0.99, "largest_move_of_a_sheet_atom_A": 0.4, "cell_moment_muB": {"r²SCAN+rVV10": 0.9, "HSE06+rVV10": 1.0, "rev-vdW-DF2": 0.0, "RPBE": 0.0}, "about_the_moments": "On the finer k-mesh r²SCAN+rVV10 gives the cell 0.65 μB, so these moments, and the splitting of any levels, come partly from the coarser one.", "work_function_of_the_upper_face_eV": 5.65}, "deepest_minimum": {"height_A": 1.33, "nearest_neighbours_A": {"S": [2.29, 2.44, 2.54, 2.58], "Ti": [2.74, 2.88, 3.07]}, "guest_hirshfeld_moment_muB": 0.22, "guest_bader_charge_e": 1.26, "sheet_bonds_opened": ["S–Ti from 2.36 to 3.87 Å"], "largest_move_of_a_sheet_atom_A": 0.88, "cell_moment_muB": {"r²SCAN+rVV10": 3.0, "HSE06+rVV10": 1.0, "rev-vdW-DF2": 1.71, "RPBE": 1.79}, "about_the_moments": "On so coarse a k-mesh a hybrid can give a sheet with little or no gap a false moment.", "work_function_of_the_upper_face_eV": 5.32}, "top_of_the_path": {"height_A": -1.32, "nearest_neighbours_A": {"S": [2.25, 2.39, 2.45], "Ti": [2.66, 2.91, 3.42]}, "guest_hirshfeld_moment_muB": 0.08, "guest_bader_charge_e": 1.25, "sheet_bonds_opened": ["S–Ti from 2.41 to 4.39 Å", "S–Ti from 2.41 to 3.34 Å", "S–Ti from 2.42 to 3.01 Å"], "largest_move_of_a_sheet_atom_A": 1.41, "cell_moment_muB": {"r²SCAN+rVV10": 3.0, "HSE06+rVV10": 3.0, "rev-vdW-DF2": 1.96, "RPBE": 2.69}, "work_function_of_the_upper_face_eV": 5.54, "energy_of_bending_the_sheet_alone_eV": 4.33}, "lower_minimum_with_an_atom_of_the_sheet_out_of_its_place": {"under_the_deepest_that_counts_eV": 0.09, "height_A": 2.27, "from_the_axis_A": 1.97, "nearest_neighbours_A": {"S": [2.29, 2.31, 2.31], "Ti": [2.84, 2.91, 2.91]}, "sheet_bonds_opened": ["S–Ti from 2.42 to 5.81 Å", "S–Ti from 2.44 to 4.35 Å"], "sheet_bonds_made": ["S–Ti from 5.64 to 2.52 Å", "S–Ti from 4.37 to 2.48 Å"]}, "lower_minimum_away_from_the_opening": {"under_the_deepest_that_counts_eV": 0.11, "height_A": -2.25, "from_the_axis_A": 3.47, "nearest_neighbours_A": {"S": [2.3, 2.32, 2.33], "Ti": [2.77, 2.91, 2.98]}}, "path": {"about": "From above to below, in r²SCAN+rVV10, without the finer mesh. Energies count from the landing from above, and the images' include the smearing's entropy.", "steps": [{"minimum_eV": 0.0, "height_A": 2.05, "nearest_neighbours_A": {"S": [2.36, 2.36], "Ti": [2.78, 2.79, 3.25]}}, {"hop": "climbed", "top_eV": 0.04, "images_height_A": [2.05, 2.05, 2.11, 2.22, 2.27], "images_eV": [0.0, 0.04, -0.22, -0.58, -1.01], "images_cell_moment_muB": [1.0, 1.9, 3.0, 1.0, 1.0]}, {"minimum_eV": -1.01, "height_A": 2.27, "nearest_neighbours_A": {"S": [2.29, 2.31, 2.31], "Ti": [2.84, 2.91, 2.91]}}, {"hop": "climbed", "top_eV": 0.03, "images_height_A": [2.27, 1.74, 1.33, 1.31, 1.32, 1.34, 1.33], "images_eV": [-1.01, 0.02, -0.35, -0.34, -0.54, -0.75, -0.92], "images_cell_moment_muB": [1.0, 3.0, 3.0, 3.0, 3.0, 3.0, 3.0]}, {"minimum_eV": -0.92, "height_A": 1.33, "nearest_neighbours_A": {"S": [2.29, 2.44, 2.54, 2.58], "Ti": [2.74, 2.88, 3.07]}}, {"hop": "climbed", "top_eV": 0.4, "images_height_A": [1.33, 1.36, 1.32, 0.94, 0.68, 0.78, 0.38, -0.12, -0.25], "images_eV": [-0.91, -0.55, -0.33, 0.24, 0.4, 0.29, 0.25, -0.15, -0.23], "images_cell_moment_muB": [3.0, 2.9, 3.0, 1.0, 0.9, 0.9, 2.9, 3.0, 3.0]}, {"minimum_eV": -0.22, "height_A": -0.25, "nearest_neighbours_A": {"S": [2.18, 2.55, 2.56, 2.57, 2.59], "Ti": [2.69, 2.69, 2.98]}}, {"hop": "climbed", "top_eV": 0.16, "images_height_A": [-0.25, -0.43, -1.05, -1.28, -1.56, -1.74, -2.25], "images_eV": [-0.22, 0.0, 0.17, -0.1, -0.36, -0.56, -0.63], "images_cell_moment_muB": [3.0, 3.0, 1.0, 1.0, 1.0, 2.9, 3.0]}, {"minimum_eV": -0.63, "height_A": -2.25, "nearest_neighbours_A": {"S": [2.15, 2.34, 2.38, 2.39], "Ti": [2.98, 3.29, 3.32]}}, {"hop": "climbed", "top_eV": 0.66, "images_height_A": [-2.25, -1.76, -1.52, -1.19, -1.16, -1.07, -1.32, -1.78, -2.05], "images_eV": [-0.63, -0.57, -0.32, 0.02, 0.07, 0.05, 0.66, -0.03, -0.61], "images_cell_moment_muB": [3.0, 2.9, 1.0, 1.0, 1.0, 1.0, 3.0, 0.0, 0.9]}, {"minimum_eV": -0.61, "height_A": -2.05, "nearest_neighbours_A": {"S": [2.3, 2.3, 2.3], "Ti": [2.84, 2.85, 2.85]}}], "crosses_this_far_from_the_axis_A": 1.1}, "structures": {"about": "Cartesian positions in Å, from r²SCAN+rVV10, of the guest and of 24 of the sheet's atoms about its way.", "cell": [[13.645, 0.0, 0.0], [-6.822, 11.817, 0.0], [0.0, 0.0, 17.0]], "empty": ["Ti -1.99 1.11 -0.25", "S -1.68 -0.97 -1.39", "Ti -3.43 4.00 0.07", "S -1.72 2.87 1.35", "S -3.55 2.06 -1.51", "Ti -0.02 -2.27 -0.25", "S 1.62 -2.92 1.35", "S 0.01 -4.10 -1.51", "Ti 2.00 1.15 -0.21", "S 3.35 0.04 1.37", "S 1.65 -0.95 -1.35", "Ti 0.01 3.92 -0.02", "S 1.71 2.89 1.37", "S 0.00 1.90 -1.35", "S -1.72 4.93 -1.38", "Ti 3.41 -1.94 -0.01", "Ti 3.46 4.02 0.05", "S 3.56 2.05 -1.51", "S 1.72 4.94 -1.39", "Ti -5.21 0.97 0.05", "S -3.34 0.03 1.36", "S -5.14 -0.99 -1.39", "Ti -3.42 -1.97 0.00", "S -1.64 -2.91 1.36"], "landing_from_above": ["Nb -1.13 -0.64 1.84", "Ti -1.76 0.95 -0.35", "S -1.79 -1.04 -1.69", "Ti -3.44 3.91 0.10", "S -1.61 2.73 1.36", "S -3.55 2.02 -1.47", "Ti -0.05 -2.00 -0.34", "S 1.56 -2.77 1.36", "S -0.03 -4.09 -1.47", "Ti 1.94 1.12 -0.25", "S 3.32 0.05 1.35", "S 1.72 -0.95 -1.48", "Ti -0.02 3.93 0.00", "S 1.70 2.85 1.35", "S 0.04 1.97 -1.48", "S -1.73 4.91 -1.33", "Ti 3.39 -1.99 0.00", "Ti 3.44 4.05 0.09", "S 3.55 2.05 -1.47", "S 1.73 4.93 -1.36", "Ti -5.07 0.96 0.03", "S -3.34 0.04 1.38", "S -5.17 -1.00 -1.40", "Ti -3.40 -1.96 -0.06", "S -1.64 -2.90 1.38"], "landing_from_below": ["Nb 0.00 0.01 -2.20", "Ti -1.84 1.07 -0.29", "S -1.92 -1.11 -1.59", "Ti -3.41 3.98 0.06", "S -1.69 2.83 1.34", "S -3.50 2.02 -1.52", "Ti 0.00 -2.12 -0.31", "S 1.60 -2.88 1.33", "S 0.00 -4.04 -1.52", "Ti 1.83 1.07 -0.29", "S 3.29 0.05 1.33", "S 1.92 -1.11 -1.59", "Ti 0.00 3.98 0.05", "S 1.69 2.83 1.34", "S 0.00 2.22 -1.59", "S -1.73 4.99 -1.35", "Ti 3.45 -2.00 0.06", "Ti 3.41 3.98 0.06", "S 3.50 2.02 -1.52", "S 1.73 4.98 -1.35", "Ti -5.15 0.97 0.07", "S -3.30 0.05 1.33", "S -5.18 -1.00 -1.34", "Ti -3.44 -2.00 0.05", "S -1.60 -2.88 1.33"], "deepest_minimum": ["Nb -1.64 -0.12 1.22", "Ti -1.69 1.51 -0.97", "S -1.71 -0.84 -1.11", "Ti -3.56 3.95 -0.02", "S -1.56 2.41 1.14", "S -3.78 2.08 -1.66", "Ti 0.11 -2.21 -0.20", "S 1.70 -2.87 1.39", "S -0.03 -4.10 -1.40", "Ti 2.03 1.15 -0.41", "S 3.29 0.04 1.27", "S 1.68 -0.99 -1.48", "Ti 0.16 4.00 -0.11", "S 1.71 2.80 1.26", "S 0.33 2.12 -1.84", "S -1.72 4.83 -1.38", "Ti 3.41 -1.99 -0.06", "Ti 3.49 4.07 0.12", "S 3.65 2.12 -1.54", "S 1.82 4.99 -1.39", "Ti -5.20 0.97 0.01", "S -3.87 -0.16 1.76", "S -5.11 -1.01 -1.33", "Ti -3.57 -1.98 0.16", "S -1.57 -2.69 1.52"], "top_of_the_path": ["Nb -0.54 0.91 -1.40", "Ti -2.35 0.84 0.54", "S -1.91 -1.00 -0.99", "Ti -3.43 3.96 -0.07", "S -1.33 2.79 0.97", "S -3.33 1.78 -1.34", "Ti -0.05 -2.28 -0.02", "S 1.68 -2.90 1.39", "S -0.02 -4.01 -1.43", "Ti 2.06 1.19 -0.13", "S 3.33 0.03 1.36", "S 1.31 -0.69 -1.44", "Ti 0.19 4.10 -0.40", "S 1.71 3.03 1.19", "S 0.23 2.75 -2.45", "S -1.78 5.00 -1.57", "Ti 3.52 -2.06 0.07", "Ti 3.55 4.04 -0.03", "S 3.60 2.05 -1.53", "S 1.95 5.10 -1.54", "Ti -5.29 0.91 0.11", "S -3.82 -0.24 1.89", "S -5.13 -1.06 -1.26", "Ti -3.55 -2.07 0.36", "S -1.66 -2.99 1.56"]}, "run_times": ["relaxation with r²SCAN+rVV10 in our DFT code (3 atoms): 6 s on 8 vCPUs (AMD EPYC).", "starting structures, relaxed by the learned potential PET-MAD-S 1.6 (47 atoms): 35 s on 4 vCPUs (AMD EPYC).", "r²SCAN+rVV10 relaxations in our DFT code, with searches for lower electronic states, 26 runs (47 to 48 atoms): 149 to 1,788 s each on 16 vCPUs (AMD EPYC, AMD EPYC 9755, Intel Xeon).", "a search for resting places and paths, by the learned potential PET-MAD-S 1.6 (48 atoms): 1,078 s on 8 vCPUs (AMD EPYC).", "r²SCAN+rVV10 climbing elastic band in our DFT code, with a search for lower electronic states at its top, 9 runs (48 atoms): 1,026 to 4,581 s each on 16 vCPUs (AMD EPYC, AMD EPYC 9755, Intel Xeon).", "single points in our DFT code, with searches for lower electronic states, by r²SCAN+rVV10, rev-vdW-DF2, RPBE, 6 runs (1 to 48 atoms): 78 to 1,035 s each on 16 vCPUs (AMD EPYC, Intel Xeon).", "HSE06+rVV10 single point in our DFT code, started from r²SCAN+rVV10's, with searches for lower electronic states, 5 runs (1 to 48 atoms): 16 to 100 s each on one H100.", "single points in our DFT code, with searches for lower electronic states, by r²SCAN+rVV10 (47 atoms): 299 s on 16 vCPUs (Intel Xeon).", "HSE06+rVV10 single point in our DFT code, started from r²SCAN+rVV10's, with searches for lower electronic states (47 atoms): 37 s on one H200.", "r²SCAN+rVV10 relaxation of the solid metal in our DFT code (1 atoms): 10 s on 8 vCPUs (AMD EPYC)."]}